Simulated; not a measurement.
{"subject": "Diffusion of one Al adatom on Cu(111) under 1.5% of biaxial tension", "series": ["Adatoms on Cu(111) under 1.5% of biaxial tension, in which the adatom changes", "Al adatoms on Cu(111), under strain, in which the biaxial strain changes"], "substrate": "The cell has Cu₆₄ and one adatom, in 10.22 × 10.22 Å at 60°, and is 21.7 Å high. It was cut from the fcc crystal (a = 3.561 Å in r²SCAN+rVV10), with close-packed rows along x, and its lowest 32 atoms are held. The clean slab was relaxed in each semilocal method, also from one random shake, which found nothing lower by over 0.02 eV. No other reconstruction was tried, whatever the real face does.", "method": {"r²SCAN+rVV10": "Plane-wave PAW in the DFT code, with a cutoff of 450 eV (the middle of a smooth one), 3 × 3 k-points centred on Γ, Gaussian smearing of 0.15 eV extrapolated to zero, and a dipole correction. Sites and saddles were run without spin, unless a test of each found a lower magnetic state. Each site and saddle is converged to 0.03 eV/Å on DFT's own forces, and each saddle's DFT curvature along its path is negative or nearly zero, unless a doubt says otherwise. Forces had an SCF tolerance of 1e-6 eV an atom, which is looser than the default. Each energy had the default, and the program's search for lower electronic states.", "PBEsol": "Converged in the same way at its own lattice constant (+0.1%), with a cutoff of 420 eV. Its points began at r²SCAN+rVV10's, and it had no search of its own for other sites or paths.", "RPBE": "Converged in the same way at its own lattice constant (+3.2%), with a cutoff of 420 eV. Its points began at r²SCAN+rVV10's, and it had no search of its own for other sites or paths.", "search": "The learned potential PET-MAD-S v1.6.0, corrected to this case's 10 r²SCAN+rVV10 points, proposed the structures. From 6 unlike places it found 2 sites and traced 1 path between sites, and 4 exchanges with one surface atom, of which DFT followed the lowest if it came within about 0.6 eV of the hops. Every energy here is DFT's, but which sites a saddle joins, and the stability of each point in other directions, rest on that corrected potential. An exchange that DFT didn't follow can still end far below the adatom's lowest site.", "left_out": "The energies have no zero-point or thermal part, and no spin–orbit coupling. The cell is neutral, and the surface has no defects but those named."}, "known_errors": ["No measurement on a strained, capped, alloyed or partly covered metal was compared. Against 87 measured barriers on flat faces, mostly of metals, r²SCAN+rVV10's median error is 26% (0.08 eV), more often too high than too low, which misses our mark of 20%. Between cases that share an adatom or a substrate and differ by over 0.1 eV, it has the right order in 169 of 186 pairs, with a mean error of 47% of the mean difference. The measurements have errors too, and those of different laboratories sometimes differ severalfold. On the 67 that all three have, the median errors are 25% in r²SCAN+rVV10, 26% in PBEsol and 19% in RPBE.", "Against 26 measured adsorption energies of metal atoms, nearly all on metals, r²SCAN+rVV10's median error is 26% (0.53 eV; always guessing the measured median gives 15%), and it binds too strongly in 21. That misses our mark of 10%.", "A harder search from other starts, begun on another potential, was made for 24 random cases of this sort. It changed none of 31 barriers by over 0.03 eV, and 2 more had a value in only one of the searches. Rearranged structures are only met by chance, and it met one over 0.1 eV below the usual search's lowest in 1 of those cases. In one its lowest site was 1.6 eV (20%) higher.", "In 15 random cases on flat metals, two more layers with a finer k-mesh and more vacuum changed barriers by a mean of 0.01 eV (2% of their mean size) and at most 0.03 eV, and adsorption energies by a mean of 0.04 eV (1% or less of their mean size) and at most 0.14 eV. In 1 case the larger cell gave no barrier. In one more the two cells' lowest sites were unlike structures, 2.8 eV apart.", "In 11 random cases on flat metals, a wider cell changed barriers by a mean of 0.01 eV (3% of their mean size) and at most 0.07 eV, and adsorption energies by a mean of 0.04 eV (1% of their mean size) and at most 0.11 eV. In one more the two cells' lowest sites were unlike structures, 1.1 eV apart."], "meanings": "An adsorption energy is from the clean slab and the free atom, and is negative where the atom binds. A barrier for hopping is the highest saddle on the lowest route that was found from the adatom's lowest site to a copy of it, less that site's energy. A structure counts as rearranged, and not as a site, if an atom of the slab has left its place, or if the adatom lies over 2 Å below where it would touch the slab from above (by covalent radii).", "energies_eV": {"barrier for hopping, in the easiest direction": {"r²SCAN+rVV10": 0.047, "PBEsol": 0.047, "RPBE": 0.043}, "adsorption energy": {"r²SCAN+rVV10": -3.361, "PBEsol": -3.424, "RPBE": -2.643}}, "agreement_between_methods": ["The barrier for hopping spans 0.004 eV among these 3 methods, or 9% of their mean size.", "The adsorption energy spans 0.781 eV among these 3 methods, or 25% of their mean size.", "They agree on the sign of each energy that more than one of them gives."], "rates_per_second": {"about": "At 25, 100, 250 and 400 °C, for crossing one copy of that saddle from the site that its barrier counts from, by transition-state theory with no tunnelling or recrossing. Every method takes r²SCAN+rVV10's prefactors, which treat the adatom alone, on a held slab, as a quantum harmonic oscillator. The prefactors haven't been checked against measurements, and an error of 0.1 eV in a barrier changes a rate 49-fold at 25 °C and 5.6-fold at 400 °C.", "hopping, in the easiest direction": {"prefactor": "2.6e12, 2.6e12, 2.6e12, 2.6e12 (from vibrations of 3.7, 3.7 and 7.5 THz at the site, and 5.2 and 7.6 THz across the saddle)", "note": "The barrier is under 3 kT from 25 °C in r²SCAN+rVV10, PBEsol and RPBE. The motion is then no longer by separate hops, and the rate is only a scale.", "r²SCAN+rVV10": "4.2e11, 6.1e11, 9.2e11, 1.2e12", "PBEsol": "4.2e11, 6.1e11, 9.2e11, 1.2e12", "RPBE": "4.9e11, 6.9e11, 1.0e12, 1.2e12", "fastest_over_slowest": "1.2, 1.1, 1.1, 1.1"}}, "routes_in_r²SCAN+rVV10": {"barrier for hopping, in the easiest direction": "Routes of this height span the whole plane. On the corrected potential one of them has 2 moves, of 1.5 and 1.5 Å, and advances by (1.3, -2.2) Å."}, "sites_and_saddles_in_r²SCAN+rVV10": {"lowest site": {"place": "an fcc hollow (above no atom of the second layer)", "nearest_neighbours_A": "3 Cu at 2.40", "height_over_the_clean_slab's_outermost_atom_A": 1.85, "most_displaced_atom_of_the_slab": "Cu, by 0.04 Å", "adatom's_Bader_charge_e": 0.87, "adatom's_Hirshfeld_moment_muB": 0.0, "change_in_the_work_function_eV": -0.37, "atoms_around_the_adatom_A": "Al 0.00 0.00 0.00; Cu -1.31 -0.76 -1.86; Cu 0.00 1.52 -1.86; Cu 1.32 -0.76 -1.86; Cu -2.55 1.47 -1.83; Cu 0.00 -2.94 -1.83; Cu 2.55 1.47 -1.83; Cu -1.27 0.74 -3.86; Cu 1.28 0.74 -3.86; Cu 0.00 -1.47 -3.86"}, "saddle of the hop": {"energy_over_the_lowest_site_eV": 0.047, "place": "a bridge", "nearest_neighbours_A": "2 Cu at 2.34, 1 Cu at 2.75, 1 Cu at 2.79", "height_over_the_clean_slab's_outermost_atom_A": 1.82, "most_displaced_atom_of_the_slab": "Cu, by 0.12 Å", "adatom's_Bader_charge_e": 0.85, "adatom's_Hirshfeld_moment_muB": 0.0, "change_in_the_work_function_eV": -0.36, "adatom's_rough_share_of_the_motion_along_the_path": 0.98, "atoms_around_the_adatom_A": "Al 0.00 0.00 0.00; Cu 0.67 -1.21 -1.88; Cu -0.72 1.19 -1.88; Cu 1.85 1.07 -1.74; Cu -1.88 -1.08 -1.75; Cu 0.62 3.32 -1.82; Cu 3.19 -1.13 -1.82; Cu -0.66 -3.35 -1.81; Cu -3.23 1.10 -1.81; Cu 0.61 0.35 -3.84"}, "other site 1": {"energy_over_the_lowest_site_eV": 0.02, "place": "an hcp hollow (above an atom of the second layer)", "nearest_neighbours_A": "3 Cu at 2.40", "height_over_the_clean_slab's_outermost_atom_A": 1.84, "most_displaced_atom_of_the_slab": "Cu, by 0.05 Å", "adatom's_Bader_charge_e": 0.88, "adatom's_Hirshfeld_moment_muB": 0.0, "change_in_the_work_function_eV": -0.37, "atoms_around_the_adatom_A": "Al 0.00 0.00 0.00; Cu -1.32 0.76 -1.85; Cu 1.33 0.76 -1.85; Cu 0.00 -1.53 -1.85; Cu -2.54 -1.47 -1.82; Cu 0.00 2.94 -1.82; Cu 2.55 -1.47 -1.82; Cu 0.00 0.00 -3.86"}}, "clean_surface": {"work_function_eV": {"r²SCAN+rVV10": 4.88, "PBEsol": 4.89, "RPBE": 4.53}, "top_layer's_d_band_centre_from_the_Fermi_level_eV": {"r²SCAN+rVV10": {"Cu": -2.57}}}, "free_atom": {"moment_muB": {"r²SCAN+rVV10": 1.0, "PBEsol": 1.0, "RPBE": 1.0}}, "run_times": ["r²SCAN+rVV10 relaxation of a bulk metal in the DFT code (1 atoms): 8 s on 8 vCPUs (AMD EPYC).", "r²SCAN+rVV10 relaxation of a clean slab (64 atoms): 277 s on 16 vCPUs (AMD EPYC).", "search for sites and paths on the learned potential PET-MAD-S v1.6.0 (65 atoms): 238 s on 8 vCPUs (AMD EPYC).", "r²SCAN+rVV10 single points that steer the search in the DFT code, 2 runs (65 atoms): 47 to 129 s each on 16 vCPUs (AMD EPYC).", "search for sites and paths on the learned potential PET-MAD-S v1.6.0, corrected to the DFT points so far, 3 runs (65 atoms): 106 to 216 s each on 8 vCPUs (AMD EPYC, Intel Xeon).", "r²SCAN+rVV10 points that settle a minimum, and its search for lower states, in the DFT code, 3 runs (65 atoms): 354 to 472 s each on 16 vCPUs (AMD EPYC, Intel Xeon).", "r²SCAN+rVV10 points that settle a saddle, and its search for lower states, in the DFT code (65 atoms): 433 s on 16 vCPUs (AMD EPYC).", "r²SCAN+rVV10 single point of a clean slab, with the search for lower states, in the DFT code (64 atoms): 398 s on 16 vCPUs (AMD EPYC).", "r²SCAN+rVV10 states of a free atom in the DFT code (1 atoms): 222 s on 8 vCPUs (AMD EPYC).", "r²SCAN+rVV10 single points for the adatom's vibrations in the DFT code, 2 runs (65 atoms): 248 to 548 s each on 16 vCPUs (Intel Xeon).", "PBEsol relaxation of a bulk metal in the DFT code (1 atoms): 7 s on 8 vCPUs (AMD EPYC).", "PBEsol relaxation of a clean slab, 2 runs (64 atoms): 25 to 278 s each on 16 vCPUs (AMD EPYC).", "PBEsol single point of a clean slab, with the search for lower states, in the DFT code (64 atoms): 299 s on 16 vCPUs (AMD EPYC).", "PBEsol states of a free atom in the DFT code (1 atoms): 65 s on 8 vCPUs (AMD EPYC).", "PBEsol points that settle a minimum, and its search for lower states, in the DFT code, 2 runs (65 atoms): 212 to 230 s each on 16 vCPUs (AMD EPYC, Intel Xeon).", "PBEsol points that settle a saddle, and its search for lower states, in the DFT code (65 atoms): 282 s on 16 vCPUs (AMD EPYC).", "RPBE relaxation of a bulk metal in the DFT code (1 atoms): 6 s on 8 vCPUs (AMD EPYC).", "RPBE relaxation of a clean slab, 2 runs (64 atoms): 23 to 258 s each on 16 vCPUs (AMD EPYC).", "RPBE single point of a clean slab, with the search for lower states, in the DFT code (64 atoms): 257 s on 16 vCPUs (AMD EPYC).", "RPBE states of a free atom in the DFT code (1 atoms): 41 s on 8 vCPUs (AMD EPYC).", "RPBE points that settle a minimum, and its search for lower states, in the DFT code, 2 runs (65 atoms): 208 to 346 s each on 16 vCPUs (Intel Xeon).", "RPBE points that settle a saddle, and its search for lower states, in the DFT code (65 atoms): 244 s on 16 vCPUs (Intel Xeon)."]}